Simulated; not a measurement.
{"step": "HI* + Cl* → HCl* + I*", "covered_by": "Cl*, 6 in the cell, or 6.0 a nm²", "face": "Rh(111)", "about": "Part of a network of reactions for the thermal atomic layer deposition of Rh on itself. The slab was cut from the crystal at rev-vdW-DF2's lattice (a = 3.811 Å), and is 6.6 Å thick, with its lowest 50% of atoms held. In rev-vdW-DF2's tests of this slab with Cl, CO and an adatom, a finer k-mesh than the energies' moved an energy of adsorption by up to 0.01 eV (0.6%), a wider cell (where the site was the same) by 0.04 eV (2.1%), and more held layers by 0.06 eV (3.0%), where the percentages are of those energies' mean size. The clean slab has no moment in rev-vdW-DF2, but r²SCAN+rVV10 has a magnetic state that is 3 meV an atom lower, which isn't used.", "method": "Plane-wave PAW DFT in our DFT code. rev-vdW-DF2 made the structures and vibrations, from starts that learned potentials proposed, and r²SCAN+rVV10, optB88-vdW and RPBE are single points on those structures. optB88-vdW is close kin to rev-vdW-DF2, so their agreement shows little. RPBE has no dispersion, so it binds large fragments too weakly, to the slab and to each other. A star marks what is adsorbed. Energies are electronic, with no zero-point energy unless they say so. PET-MAD ran with D3 dispersion. The slab is Rh64, with its lowest 32 atoms held, in a cell of 1.01 nm² by 25 Å, with a dipole correction. Its k-mesh is 2×2 shifted for structures and 3×3 shifted for energies, which are extrapolated from a Gaussian smearing of 0.2 eV. Each energy had a search for lower electronic states. rev-vdW-DF2's also tested for a magnet, and the other methods have spin only where it found one. In a bond or a structure the slab's atoms are marked (s) and the layer's (l), and z is from the slab's highest atom under the layer alone. Atoms count as bonded within 1.22 times the sum of their covalent radii plus 0.1 Å, and hollows of different stacking aren't told apart. Wavenumbers are with the slab held still, so by the reduced mass the stretch of a bond to one of its atoms is too low, by up to about half where that atom is much the lighter. The layer is held still too, so the stretch of a heavy atom's bond to one of its light atoms can be several times too low. The layer's copies are spectators, and whatever the equation names is added to them. Every structure has that same count, which stay whole on the slab but are arranged anew, and its energy is taken against the layer alone, as its own search arranged it, which needn't be the lowest way. What is added can squeeze the spectators into the rest of a small cell, which can cost more than on a wide face at this coverage. Only a metal atom that is added, bare or in a complex, may bond to spectators, and not if one of its ligands is their like. Any other bond to one counts as another species, and so as another step. Whether such a layer would form, or last at a process's temperature, isn't tested here. Each reactant and product is at its lowest found, in a cell of its own with the whole layer.", "the_layer_alone_in_rev-vdW-DF2": {"copies_by_their_bonds": {"Cl to 3 Rh": 4, "Cl to 2 Rh": 2}}, "search": "The learned potential PET-MAD began 18 scans and 40 guesses with the bonds half made, tried tops in 64 further arrangements of the spectators, and refined the lowest. DFT tried 3 of its lowest paths, and a lower one may exist. Moves between sites, of the spectators too, are taken to be faster than the step.", "known_errors": ["Against 15 barriers of small molecules on Ru, Rh, Ir and NiAl, derived from measurements (three are those of functionals that match molecular beams, one of them RPBE), the mean absolute error was 0.41 eV (46% of the mean size) in rev-vdW-DF2, 0.50 (55%) in r²SCAN+rVV10, 0.35 (39%) in optB88-vdW and 0.16 (18%) in RPBE. On average rev-vdW-DF2 put the 7 from the gas 0.56 eV (77%) too low, the 5 splittings on the surface 0.29 eV (31%) too low and the 3 recombinations 0.28 eV (22%) too high. In rev-vdW-DF2, 29 differences between them of over 0.2 eV (0.87 on average) were 58% off, and 86% had the right sign. So rev-vdW-DF2 missed our pass mark (0.2 eV and 25%, with differences under 50% off and 85% right in sign). RPBE met it. Trends between faces are barely tested. No measured case had a halogen, a precursor or a large ligand, or was on Mo or a silicide.", "That check is of clean faces. Among spectators only two values were checked, water's binding among O on Ru and CO's barrier to burning among O on Rh (with 0.44 of a layer, against the measured 0.5), and the mean absolute error was 0.18 eV (20% of the mean size) in rev-vdW-DF2, 0.33 (37%) in r²SCAN+rVV10, 0.18 (21%) in optB88-vdW and 0.27 (30%) in RPBE. These are too few for a pass.", "A lower arrangement may exist. A fragment that is no step's reactant has seldom had such a start.", "Of 161 random states and tops on covered faces, a search twice as long from another seed found one lower by over 0.1 eV for 29 (18%), by 1.12 eV at most, and only a higher one for 25. It found one for 1 of the 2 that had none.", "In 14 random cases with no spin in the narrower cells, VASP's r²SCAN+rVV10 gave the saddles' heights over their two ends within 0.008 eV of this program's on average (1.0% of their mean size), and 0.04 eV at worst."], "outcome": "The top is a saddle that was converged on DFT's forces, with a negative curvature along its mode. DFT relaxations from its two sides gave the structures before and after it. Those could stop at 0.05 eV/Å, so either may be a shelf and no true minimum. It's the highest point of a path of several stages, not all of which DFT followed.", "top_above_the_reactants_eV": {"covered": {"r²SCAN+rVV10": 0.68, "optB88-vdW": 0.62, "RPBE": 0.75}, "clean": {"rev-vdW-DF2": 0.05, "r²SCAN+rVV10": 0.03, "optB88-vdW": 0.09, "RPBE": 0.17}}, "top_above_the_products_eV": {"covered": {"r²SCAN+rVV10": 1.32, "RPBE": 1.39}, "clean": {"rev-vdW-DF2": 0.55, "r²SCAN+rVV10": 0.56, "optB88-vdW": 0.58, "RPBE": 0.71}}, "reaction_energy_eV": {"covered": {"rev-vdW-DF2": -0.6, "r²SCAN+rVV10": -0.65, "optB88-vdW": -0.59, "RPBE": -0.64, "range": "0.06 eV, 10% of their mean size (0.06 eV without RPBE)", "signs": "agree"}, "clean": {"rev-vdW-DF2": -0.51, "r²SCAN+rVV10": -0.53, "optB88-vdW": -0.49, "RPBE": -0.55}}, "rates": {"about": "By transition-state theory, at kT/h over the highest in free energy of the top and the two sides, with no tunnelling, diffusion or count of equivalent paths. Where two fragments meet, a constant is per site, and is to be multiplied by both coverages. The adsorbate's atoms vibrate harmonically on a rigid slab, with imaginary modes and those under 50 cm⁻¹ raised to that, which understates the entropy of what is loosely bound. They leave out the layer's own vibrations and the entropy of its arrangements.", "°C": [200, 300, 400], "forward": {"rev-vdW-DF2_zero_point_change_to_the_top_eV": -0.01, "rev-vdW-DF2_prefactor_over_the_top_at_300_°C_per_s": "2.0e+12", "log10_rate_constant_per_s": {"rev-vdW-DF2": [5.9, 7.1, 7.8], "r²SCAN+rVV10": [5.2, 6.4, 7.3], "optB88-vdW": [5.8, 6.9, 7.7], "RPBE": [4.4, 5.8, 6.7], "range": [1.5, 1.3, 1.1], "range_without_RPBE": [0.7, 0.7, 0.5]}}, "backward": {"rev-vdW-DF2_zero_point_change_to_the_top_eV": -0.05, "rev-vdW-DF2_prefactor_over_the_top_at_300_°C_per_s": "2.6e+12", "log10_rate_constant_per_s": {"rev-vdW-DF2": [0.1, 2.2, 3.8], "r²SCAN+rVV10": [-1.2, 1.2, 2.9], "optB88-vdW": [0.0, 2.2, 3.7], "RPBE": [-1.9, 0.6, 2.4], "range": [2.0, 1.6, 1.4], "range_without_RPBE": [1.3, 1.0, 0.9]}}}, "in_rev-vdW-DF2": {"apart": {"HI*": "I to 1 Rh", "Cl*": "Cl to 2 Rh", "HCl*": "Cl to 1 Rh", "I*": "I to 3 Rh"}, "along_the_path": {"before": {"eV_against_the_top_on_the_structures_mesh": -0.16, "parting_I1–H2_Å": 1.66, "forming_H2–Cl3_Å": 2.59, "bonded": "I to 1 Rh; Cl to 2 Rh"}, "top": {"eV_against_the_top_on_the_structures_mesh": 0.0, "parting_I1–H2_Å": 1.71, "forming_H2–Cl3_Å": 2.0, "bonded": "I to 1 Rh; Cl to 2 Rh"}, "after": {"eV_against_the_top_on_the_structures_mesh": -0.3, "parting_I1–H2_Å": 2.16, "forming_H2–Cl3_Å": 1.39, "bonded": "I to 1 Rh; Cl to 1 Rh"}}, "at_the_top": {"bonds_to_the_slab_Å": {"I1–Rh(s)": [2.67], "Cl3–Rh(s)": [2.39, 2.77]}, "own_bonds_Å": {"I1–H2": 1.71}, "bader_charge_e": -0.17, "bader_charges_e": {"I1": 0.17, "H2": 0.08, "Cl3": -0.42}, "work_function_eV": {"the_layer_alone": 5.45, "with_it": 5.41}, "wavenumbers_cm-1": "59i 44 53 100 139 217 419 561 1495", "to_the_nearest_spectators_Å": ["Cl3–Cl(l) 3.22", "Cl3–Cl(l) 3.23", "I1–Cl(l) 3.66"], "structure_Å": "I1 0.00 0.00 2.69; H2 -1.71 0.05 2.77; Cl3 -3.62 0.12 2.17; Rh(s) 0.06 0.13 0.03; Rh(s) -5.34 0.14 0.00; Rh(s) -2.67 0.14 -0.03; Cl(l) -2.61 -2.92 1.81; Cl(l) -2.54 3.15 1.89; Cl(l) 3.58 0.53 2.12"}}, "doubts": ["Some of these results are doubtful; see the notes after them."], "notes_on_the_results": {"doubts": ["In rev-vdW-DF2 1 of 2 starts of HI* on the clean face didn't stay as they were. The lowest of those became H* + I*, 1.99 eV below the given state, which may be short-lived.", "Past the top the new bond has formed, but the products are still joined. DFT didn't follow the rest of the way, so the barrier may be too low."]}, "run_times": ["a search for a fragment's layers with the learned potential PET-MAD (80 atoms): 1,320 s on 16 vCPUs (AMD EPYC).", "anneals by molecular dynamics, and relaxations with a learned potential, and not DFT (70 atoms): 82 s on one shared H100.", "relaxations with a learned potential, and not DFT (70 atoms): 1 s on one shared H100.", "rev-vdW-DF2 relaxation of a slab in our DFT code, 4 runs (70 atoms): 43 to 54 s each on 16 vCPUs (AMD EPYC).", "rev-vdW-DF2 single point on a slab in our DFT code, with a search for lower electronic states, 4 runs (70 to 73 atoms): 23 to 665 s each on 16 vCPUs (AMD EPYC, Intel Xeon).", "a search for a fragment's poses with the learned potential PET-MAD (66 atoms): 242 s on 16 vCPUs (AMD EPYC).", "a search for a step's saddles with the learned potential PET-MAD, 2 runs (67 to 73 atoms): 1,351 to 1,753 s each on 16 vCPUs (AMD EPYC, Intel Xeon).", "a search for a fragment's poses among spectators with the learned potential PET-MAD (72 atoms): 297 s on 16 vCPUs (AMD EPYC).", "rev-vdW-DF2 search for a saddle and its ends in our DFT code, with the learned potential PET-MAD choosing the steps (73 atoms): 1,345 s on 16 vCPUs (AMD EPYC).", "r²SCAN+rVV10 single point on a slab in our DFT code, with a search for lower electronic states, 2 runs (70 to 73 atoms): 138 to 896 s each on 16 vCPUs (AMD EPYC, Intel Xeon).", "optB88-vdW single point on a slab in our DFT code, with a search for lower electronic states, 2 runs (70 to 73 atoms): 42 to 53 s each on 16 vCPUs (AMD EPYC).", "RPBE single point on a slab in our DFT code, with a search for lower electronic states, 2 runs (70 to 73 atoms): 34 to 133 s each on 16 vCPUs (AMD EPYC, Intel Xeon).", "rev-vdW-DF2 force constants of an adsorbate by finite differences in our DFT code (73 atoms): 720 s on 16 vCPUs (Intel Xeon)."]}